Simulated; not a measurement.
{"formula": "NaPN2", "space_group": "I-42d", "property": "refractive index and optical absorption", "method": {"name": "r²SCAN by independent particles, moved to HSE06's gap, without excitons, local fields, phonons or spin–orbit coupling", "program": "dft", "known_error": "In our tests on 54 crystals with direct gaps over 1.2 eV, it missed the refractive index measured below the gap by 3% on average, while Abbe numbers were about a quarter too high, and absorption near the edge was often only half the measured."}, "notes": ["The onsets share the error of HSE06's gap. In our tests on 19 crystals other than halides to which it gave over 6 eV, HSE06 missed the measured gap, mostly an edge of absorption, by 0.65 eV on average, and was usually too narrow.", "The remaining notes are on the crystal's structure and ground state.", "The measured crystal that matches it was made under high pressure, and may be only metastable at normal pressure.", "The gap in r²SCAN is typically 20 to 30% too narrow, by our tests."], "structure": {"cell": {"a": 4.959, "c": 6.983}, "sites": [["Na", "4a", 0, 0, 0], ["P", "4b", 0, 0, 0.5], ["N", "8d", 0.3741, 0.25, 0.125]], "relaxed_in": "r²SCAN", "starting_structure": "a measured one from the Crystallography Open Database"}, "values": {"refractive_index_at_long_wavelengths": 1.91, "electronic_permittivity": 3.65, "refractive_index_at_589_nm": 1.94, "refractive_index_at_589_nm_by_polarisation": {"across c": 1.95, "along c": 1.92}, "birefringence_at_long_wavelengths": 0.029, "birefringence_at_589_nm": 0.031, "abbe_number": 47, "onset_of_direct_absorption_at_1_per_μm_eV": 6.35, "onset_above_band_gap_eV": 0.19, "onset_of_direct_absorption_at_10_per_μm_eV": 6.82, "direct_absorption_at_589_nm_per_μm": 0, "efficiency_of_an_ideal_solar_cell_0.5_μm_thick_by_direct_absorption_percent": 0.0}, "ground_state": {"method": "r²SCAN", "program": "dft", "energy_above_hull_meV_per_atom": 0, "magnetic_order": "none"}, "notes_on_the_results": {"notes": ["Every transition is moved up by 0.88 eV, which makes the least direct gap 6.33 eV, as in HSE06. The band gap in HSE06 is 6.16 eV, and without phonons nothing is absorbed between the two.", "The transition across r²SCAN's least direct gap, at Γ, is allowed: its Kane energy 2|p|²/m is 1.29 eV, as a mean over polarisations (1.9 across c and 0.00 along c). That is summed over the 2 transitions within about 0.03 eV of the lowest.", "Some polarisation reaches 1 per μm at 6.34 eV, and at 6.95 eV all of them do, a spread of 0.61 eV. By axis, it is first reached at 6.34 eV across c and 6.95 eV along c.", "Up to 13 eV, the mean ε₂, smoothed, has peaks of 6.5 at 8.8 eV and 4.9 at 10.9 eV."]}, "run_times": {"this_property": ["HSE06 single point with band energies (8 atoms, 75 k-points, bands at 5 k-points): 10 s on 16 vCPUs (AMD EPYC).", "r²SCAN single point with independent-particle optics, 2 runs (8 atoms, 192 k-points): 6 s (1 k-point for the optics, 15 empty bands) and 30 s (21 empty bands) on 4 vCPUs (AMD EPYC).", "Together these used 5.1 vCPU-minutes."]}}